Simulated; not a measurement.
{"formula": "MnAuAsO", "space_group": "P4/nmm", "property": "magnetic moments under pressure", "method": {"name": "r²SCAN, from cells of slightly less and more volume with the shape and atoms relaxed, at 0 K", "program": "dft", "known_error": "In our tests of r²SCAN on three strongly magnetic metals, the net moment's fall with pressure was within 12% of the measured one in two of them, but three times too small in YFe₂, and in 29 crystals whose d ln m/d ln V was 1 or more, another meta-GGA found no magnetic order in half, and typically differed by a factor of two in the rest."}, "notes": ["The values leave out spin–orbit coupling.", "The remaining notes are on the crystal's structure and ground state.", "r²SCAN can give a metal moments that are too large, or that the real one lacks, and can choose the wrong order."], "caution": "Some of these results are doubtful; see the notes after them.", "values": {"log_moment_slope_with_log_volume": 0.3, "hydrostatic_bulk_modulus_GPa": 63.5}, "structure": {"origin_choice": 2, "cell": {"a": 4.07, "c": 8.984}, "sites": [["Mn", "2c", 0.25, 0.25, 0.4682], ["Au", "2a", 0.75, 0.25, 0], ["As", "2c", 0.25, 0.25, 0.1774], ["O", "2b", 0.75, 0.25, 0.5]], "relaxed_in": "r²SCAN", "starting_structure": "a calculated one from the Open Quantum Materials Database"}, "ground_state": {"method": "r²SCAN", "program": "dft", "energy_above_hull_meV_per_atom": 283, "magnetic_order": "antiferromagnetic"}, "notes_on_the_results": {"notes": ["With 2% less and more volume (steps of 0.02 in ln V), and the shape and atoms relaxed, in the same magnetic order, the pressure changes by +1.30 and −1.24 GPa, which is a bulk modulus of 63.5 GPa. Each 1% of volume changes a by 0.11% and c by 0.78%.", "The integral of the spin density's size, which is 1.17 μB per atom, changes by −0.67% when squeezed and by +0.54% when stretched, so d ln m/d ln V is 0.30.", "In this method a strain lowers the structure's energy, so it is mechanically unstable, and these results are for it with its symmetry kept."]}, "run_times": {"this_property": ["r²SCAN relaxation in a fixed cell, 5 runs (16 atoms, 288 k-points, spin-polarised): from 23 s (3 steps) to 37 s (4 steps) on 16 vCPUs (AMD EPYC), summing to 2.5 min."]}}